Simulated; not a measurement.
{"formula": "VFeRhPd", "space_group": "P4mm", "property": "altermagnetism and spin splitting", "method": {"name": "r²SCAN", "program": "dft", "known_error": "Its classing of a given order agreed with a second analysis for all 137 antiferromagnets in our tests, so it is as sure as the calculated order and structure."}, "notes": ["These values belong to the calculated collinear order, which may well not be the real one, and another order would have others.", "In the calculated order, spins are opposed in all of the Fe–Fe pairs at 2.75 Å and in all of the V–V pairs at 2.75 Å. The real crystal's pattern can be another.", "The remaining notes are on the crystal's structure and ground state.", "r²SCAN puts the magnetic metals Cr, Fe and Co too low in energy beside many of their compounds, so one that has been made can seem unstable, most of all where that element is among its competing phases.", "r²SCAN can give a metal moments that are too large, or that the real one lacks, and can choose the wrong order."], "caution": "The crystal's structure or ground state is in some doubt; see the notes after the results.", "values": {"is_altermagnet": false, "largest_spin_moment_within_a_sphere_μB": 3.34}, "structure": {"cell": {"a": 2.746, "c": 7.273}, "sites": [["V", "1a", 0, 0, 0], ["Fe", "1a", 0, 0, 0.4818], ["Rh", "1b", 0.5, 0.5, 0.2484], ["Pd", "1b", 0.5, 0.5, 0.734]], "relaxed_in": "r²SCAN", "starting_structure": "a calculated one from the Alexandria database"}, "ground_state": {"method": "r²SCAN", "program": "dft", "energy_above_hull_meV_per_atom": 84, "magnetic_order": "antiferromagnetic", "kind_of_order_is_decided_in_this_method": false}, "notes_on_the_results": {"notes": ["It isn't an altermagnet, since a translation takes one spin's atoms to the other's, which makes the two spins' bands the same at every k-point. None of the orders that were searched is one.", "The remaining notes are on the crystal's structure and ground state.", "The magnetic order is undecided, since the lowest states are too close to rank with confidence.", "Against the structure on which the magnetic orders were first compared, the lowest one's relaxation shifts atoms by up to 0.11 Å."]}}